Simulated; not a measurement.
{"formula": "Ac2B4O9", "space_group": "P-1", "property": "relaxed structure and formation energy", "method": {"name": "r²SCAN", "program": "dft", "known_error": "On oxides and halides in our tests, it missed measured formation enthalpies by 0.07 eV per atom and volumes by 1% on average."}, "notes": ["A learned potential took the relaxation's first steps, and DFT finished it. No distortion of lower symmetry was looked for, except any that an order of spins or orbitals brings, so the crystal may be unstable against one.", "The values with spin–orbit coupling rest on a further run, with no atom moved. All the others leave it out.", "The hull is built from a list of measured and predicted phases of these elements, in the same method. Most of those were relaxed by a learned potential and then loosely by DFT, which in a few left the potential's cell as it was.", "A label such as Ac1 counts that element's sites, in the structure's order.", "The formation energy is relative to fcc Ac, α-rhombohedral B and O₂ molecules.", "Our list of phases has no other structure of this formula, so none was compared.", "Actinium has no stable isotope, so this crystal is radioactive.", "The gap in r²SCAN is typically 20 to 30% too narrow, by our tests."], "structure": {"cell": {"a": 6.455, "b": 6.907, "c": 7.862, "alpha": 101.5, "beta": 96.17, "gamma": 102.62}, "sites": [["Ac", "2i", 0.035, 0.0946, 0.2782], ["Ac", "2i", 0.385, 0.68, 0.3541], ["B", "2i", 0.1293, 0.3585, 0.6605], ["B", "2i", 0.1635, 0.6615, 0.9236], ["B", "2i", 0.2189, 0.336, 0.9785], ["B", "2i", 0.492, 0.1643, 0.178], ["O", "2i", 0.0101, 0.765, 0.0122], ["O", "2i", 0.0518, 0.5307, 0.7536], ["O", "2i", 0.062, 0.8061, 0.4271], ["O", "2i", 0.2542, 0.2703, 0.7981], ["O", "2i", 0.2659, 0.5544, 0.0306], ["O", "2i", 0.2724, 0.407, 0.5359], ["O", "2i", 0.3205, 0.838, 0.8881], ["O", "2i", 0.3476, 0.2729, 0.1235], ["O", "2i", 0.4434, 0.0685, 0.311]], "relaxed_in": "r²SCAN", "before_relaxation": {"source": "a guess, made by putting other elements into another crystal's structure, and relaxing or resizing it with learned potentials", "space_group": "P-1", "cell": {"a": 6.432, "b": 6.862, "c": 7.812, "alpha": 101.4, "beta": 96.35, "gamma": 102.55}, "sites": [["Ac", "2i", 0.0384, 0.0927, 0.2803], ["Ac", "2i", 0.3851, 0.6818, 0.3608], ["B", "2i", 0.1326, 0.3621, 0.6638], ["B", "2i", 0.1629, 0.6638, 0.9262], ["B", "2i", 0.2209, 0.338, 0.9797], ["B", "2i", 0.4947, 0.1651, 0.1773], ["O", "2i", 0.0091, 0.7657, 0.0156], ["O", "2i", 0.0507, 0.5323, 0.7542], ["O", "2i", 0.0605, 0.8054, 0.4271], ["O", "2i", 0.2579, 0.2737, 0.7981], ["O", "2i", 0.2663, 0.557, 0.0345], ["O", "2i", 0.2738, 0.4117, 0.537], ["O", "2i", 0.3185, 0.8399, 0.8897], ["O", "2i", 0.3481, 0.2722, 0.1226], ["O", "2i", 0.4472, 0.0712, 0.3127]]}}, "values": {"formation_energy_eV_per_atom": -3.095, "energy_above_hull_meV_per_atom": 27, "cohesive_energy_eV_per_atom": 6.92, "band_gap_eV": 5.99, "gap_is_direct": false, "least_direct_gap_eV": 6.02, "density_g_per_cm3": 6.43, "volume_Å3_per_atom": 11.03, "magnetic_order": "none", "formation_energy_with_spin_orbit_eV_per_atom": -3.093, "band_gap_with_spin_orbit_eV": 5.99, "least_direct_gap_with_spin_orbit_eV": 6.04, "dimensions_of_bonding": 3, "is_polar": false, "nearest_neighbours_Å": {"B–O": 1.37, "Ac–O": 2.47}, "neighbours": {"Ac1": "10 O at 2.47 to 2.82 Å", "Ac2": "9 O at 2.49 to 2.97 Å [1 more O at 3.64 Å]", "B1 and B3": "4 O at 1.44 to 1.58 Å", "B2": "4 O (1 at 1.43, 1 at 1.47 and 2 at 1.50 Å)", "B4": "3 O (2 at 1.37 and 1 at 1.40 Å)", "O1, O2 and O4": "2 B at 1.46 to 1.58 Å (114 to 125° apart) and 2 Ac at 2.66 to 2.83 Å", "O3, O6 and O9": "1 B at 1.37 to 1.48 Å and 3 Ac at 2.47 to 2.81 Å", "O5 and O7": "2 B at 1.37 to 1.50 Å (119 to 128° apart) and 1 Ac at 2.49 to 2.69 Å", "O8": "2 B at 1.40 and 1.53 Å (151° apart) and 2 Ac at 2.67 and 2.97 Å"}, "shortest_distances_of_other_pairs_Å": {"Ac–B": 2.93, "Ac–Ac": 4.0}, "lowest_mixture_of_other_formulas": [{"formula": "AcB3O6", "space_group": "P2_1/c", "share_of_atoms": 0.667, "formation_energy_eV_per_atom": -3.0, "structure_is_by_analogy": true}, {"formula": "AcBO3", "space_group": "Pnma", "share_of_atoms": 0.333, "formation_energy_eV_per_atom": -3.366, "structure_is_by_analogy": true}], "energy_above_that_mixture_meV_per_atom": 27}, "notes_on_the_results": {"notes": ["Through its 10 O, Ac1 shares faces with 1 Ac and 1 B, edges with 4 Ac and 5 B, and corners with 2 Ac and 3 B. Through its 9 O, Ac2 shares a face with 1 Ac, edges with 4 Ac and 3 B, and corners with 2 Ac and 7 B. Through its 3 to 4 O, each B shares a face with 0 to 1 Ac, edges with 0 to 4 Ac, and corners with 1 to 4 Ac and 2 to 4 B (B–O–B 114 to 151°).", "The relaxed crystal is itself among the listed phases, one built by analogy with a form of La₂B₄O₉.", "No moments survive from a start with parallel spins.", "The band gap is indirect, from a point near k = (0.37, 0.2, −0.13) to the zone-boundary point k = (0.5, −0.5, 0). The least direct gap lies at the zone-boundary point k = (0.5, −0.5, 0). Here k is in the reciprocal axes of the conventional cell."]}, "run_times": {"relaxation_and_ground_state": ["The learned potential PET-MAD, first guess at the structure, which DFT may not use (30 atoms): 19 s on 4 vCPUs (AMD EPYC).", "r²SCAN single point, 2 runs (30 atoms): 29 s (120 k-points) and 36 s (36 k-points, spin-polarised) on 16 vCPUs (Intel Xeon).", "r²SCAN single point (30 atoms, 18 k-points): 34 s on 4 vCPUs (Intel Xeon).", "r²SCAN relaxation (30 atoms, 36 k-points, 10 steps): 90 s on 16 vCPUs (Intel Xeon).", "r²SCAN single point with band energies, 3 runs (30 atoms, 36 k-points): from 23 s (bands at 30 k-points) to 56 s (bands at 140 k-points) on 16 vCPUs (Intel Xeon), summing to 1.8 min.", "r²SCAN+SOC single point with band energies (30 atoms, 18 k-points, bands at 13 k-points): 1.7 min on 16 vCPUs (Intel Xeon).", "Together these used 1.7 vCPU-hours."]}}